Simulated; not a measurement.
{"formula": "ZnS", "space_group": "F-43m", "property": "surface energy and band edges", "of": {"face": "(1 0 0)", "termination": "half a plane of Zn, with S at 1.35 Å beneath it as cut"}, "method": {"name": "r²SCAN on a slab, with HSE06 for the band edges that are marked so", "program": "dft", "known_error": "In our tests on ten faces, ionisation energies were on average 0.4 eV off in HSE06 and 0.8 in r²SCAN, and up to 1.1 and 1.7 too low (MgO), and seven faces' affinities 0.3 and 0.4 eV off on average, and up to 0.9 and 1.2; the surface energy is untested."}, "notes": ["The cut leaves half of one plane on each side, and a face that ends in a whole plane can have very different values.", "The cut breaks 13.8 Zn–S (2.33 Å) bonds per nm², for the two new faces together.", "The slab is bare and stoichiometric. A learned potential (PET-OMat) chose its cut and starting positions, from which r²SCAN relaxed it, with its middle held. A reconstruction may have been missed.", "The remaining notes are on the crystal's structure and ground state.", "The gap in r²SCAN is typically 20 to 30% too narrow, by our tests."], "caution": "Some of these results are doubtful; see the notes after them.", "values": {"surface_energy_J_per_m2": 0.79, "ionisation_energy_eV": 5.81, "electron_affinity_eV": 3.11, "ionisation_energy_hse06_eV": 6.22, "electron_affinity_hse06_eV": 2.85, "gap_at_face_eV": 2.7, "tensile_surface_stress_averaged_over_directions_N_per_m": -0.4, "outer_atoms_move_out_from_slab_middle_A": {"Zn": -1.06}}, "measured": ["Measured on ZnS (cubic, F-43m): electron affinity 3.9 eV (298 K).", "Measured on ZnS (zincblende, F-43m): electron affinity 3.9 eV.", "Measured on ZnS (F-43m): ionisation energy 7.5 eV ((110) face, photoemission)."], "structure": {"cell": {"a": 5.39}, "sites": [["Zn", "4a", 0, 0, 0], ["S", "4c", 0.25, 0.25, 0.25]], "relaxed_in": "r²SCAN", "starting_structure": "a measured one from the Crystallography Open Database", "slab": {"atoms": 32, "thickness_A": 21.6, "surface_cell": {"a": 5.39, "b": 5.39, "gamma": 90.0}}}, "ground_state": {"method": "r²SCAN", "program": "dft", "energy_above_hull_meV_per_atom": 0, "magnetic_order": "none"}, "notes_on_the_results": {"notes": ["Relaxing moves Zn atoms by up to 1.1 Å, so the values are of a face that has rearranged, and may no longer end as it was cut."]}, "run_times": {"this_property": ["The learned potential PET-OMat, screening and relaxations of candidate slabs, 4 runs (at most 128 atoms): from 23 s (1 face) to 78 s (7 faces) on 16 vCPUs (AMD EPYC), summing to 3.9 min.", "r²SCAN relaxation in a fixed cell, 2 runs (cell with vacuum, 3 steps): 36 s (24 atoms, 9 k-points) and 64 s (16 atoms, 15 k-points) on 4 vCPUs.", "r²SCAN relaxation in a fixed cell, 2 runs (cell with vacuum): 12 s (32 atoms, 9 k-points, 2 steps) and 43 s (22 atoms, 15 k-points, 3 steps) on 16 vCPUs.", "r²SCAN single point, 10 runs: from 3 s (2 atoms, 312 k-points) to 48 s (24 atoms, 16 k-points, cell with vacuum) on 4 vCPUs, summing to 3.1 min.", "r²SCAN single point, 6 runs: from 15 s (4 atoms, 2,832 k-points) to 11 min (76 atoms, 48 k-points, cell with vacuum) on 16 vCPUs (AMD EPYC), summing to 18 min.", "r²SCAN single point with band energies, 2 runs (cell with vacuum): 32 s (22 atoms, 24 k-points, bands at 33 k-points) and 67 s (32 atoms, 16 k-points, bands at 17 k-points) on 16 vCPUs.", "r²SCAN single point with band energies (2 atoms, 6×6×6 k-mesh, bands at 1 k-point): 2 s on 4 vCPUs (Intel Xeon).", "HSE06 single point, 3 runs: from 3 s (2 atoms, 6×6×6 k-mesh) to 92 s (24 atoms, 9 k-points, cell with vacuum) on 16 vCPUs, summing to 3.1 min.", "Together these used 7.8 vCPU-hours.", "These runs were for 4 cuts of its faces together."]}}